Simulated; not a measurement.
{"formula": "Ti4Mo3Cu", "space_group": "Pmmm", "property": "optical response and colour of a metal", "method": {"name": "r²SCAN", "program": "dft", "known_error": "In our tests on 21 metals, its reflectance near 633 nm missed the measured one by 4 percentage points in the median, but by 19 to 28 in copper, TiN and AuAl₂, and in an earlier test by 38 in VN."}, "notes": ["The spectrum is that of independent particles, without local fields or spin–orbit coupling. The free electrons' damping isn't calculated, but taken as 0.1 eV. The transitions between bands are smeared by 0.1 eV, and their lifetimes, which would smooth peaks and dips, are left out.", "A reflectance is a flat surface's at normal incidence, and the colour is that of its mirror reflection in daylight. They and ε are means over polarisations. The film is free-standing and has that mean ε, and the sunlight is AM1.5G. The sphere is far smaller than the wavelength, and a value for a range is a mean over photon energy.", "The lowest plasmon is taken as the first energy at which ε₁ rises through zero with an ε₂ under 2, or under 5 if that zero is sharp. The strongest peak of energy loss can lie far higher. Over 8 eV ε₁ often grazes zero, so the plasmon can be many eV wide, and another zero could have counted. Its energy hasn't been tested against measurement."], "structure": {"cell": {"a": 3.172, "b": 4.502, "c": 8.601}, "sites": [["Ti", "1a", 0, 0, 0], ["Ti", "1c", 0, 0, 0.5], ["Ti", "2r", 0, 0.5, 0.2472], ["Mo", "1f", 0.5, 0.5, 0], ["Mo", "2s", 0.5, 0, 0.2567], ["Cu", "1h", 0.5, 0.5, 0.5]], "relaxed_in": "r²SCAN", "starting_structure": "a calculated one from the Alexandria database"}, "values": {"unscreened_plasma_energy_of_free_electrons_eV": 5.0, "least_unscreened_plasma_energy_over_polarisations_eV": 3.65, "polarisation_of_plasmon_and_onset": "along a", "lowest_plasmon_eV": 11.74, "interband_onset_eV": null, "reflectance_percent": {"450 nm": 55, "550 nm": 58, "633 nm": 59, "650 nm": 59}, "permittivity_at_633_nm": {"ε1": -3.0, "ε2": 24}, "interband_ε2": {"0.5 eV": 116, "0.75 eV": 78, "1 eV": 56, "1.25 eV": 32, "1.5 eV": 24, "2 eV": 24, "3 eV": 18, "5 eV": 11}, "plasmonic_quality_−ε1/ε2_at_633_nm": 0.13, "colour_CIELAB": {"L*": 81, "a*": -1, "b*": 3, "C*": 3}, "sunlight_absorbed_by_an_opaque_piece_percent": 34, "daylight_through_a_10_nm_film_percent": 18, "width_of_hyperbolic_range_eV": 0.0, "absorption_of_a_small_sphere_in_water_um2_per_um3": {"400 to 700 nm": 12, "700 to 1350 nm": 4.2}, "mean_interband_ε2_from_800_to_2500_nm": 57}, "ground_state": {"method": "r²SCAN", "program": "dft", "energy_above_hull_meV_per_atom": 58, "magnetic_order": "none"}, "notes_on_the_results": {"notes": ["The free electrons' plasma energy is 5.00 eV (6.2 along a, 4.8 along b and 3.6 along c). The plasmon is given for light polarised along a, where the crystal conducts best. That polarisation's ε₁ first rises through zero at 3.28 eV, but with an ε₂ of 15 that is too damped to count as a plasmon. The lowest zero that is sharp, or has little loss, is the plasmon at 11.74 eV.", "Up to 8 eV, the mean ε₂ of the transitions between bands has a local peak of 22 at 3.9 eV. For light polarised along a, the ε₂ of the transitions between bands is already over 1 at 0.3 eV, the lowest energy that is looked at, so no onset is given. A clear window, in which it stays under 1 just above the plasmon, is looked for only where the plasmon lies under 5 eV.", "At 633 nm, depending on the polarisation, it reflects 60% along a, 59% along b and 58% along c, a contrast of 3 points by the unrounded values.", "The absorption of a small sphere of it in water has no strong, clear peak between 0.5 and 5 eV, but rises to 40 μm² per μm³ by 5 eV. The sphere's plasmon needs ε₁ near −3.5 and a small ε₂.", "From 3.06 eV to 3.42 eV, ε₁ is negative for one polarisation and positive for another, and that is the widest of several such stretches. But to count as hyperbolic it has to be larger in size than ε₂ in both, and no such range is 0.05 eV wide. Within that stretch it comes nearest at 3.20 eV, where ε is −1.0 + 15i along a, 1.2 + 18i along b and −0.47 + 20i along c."]}, "run_times": {"this_property": ["r²SCAN single point with independent-particle optics (8 atoms, 504 k-points, 252-point k-mesh for the optics, 130 bands, k·p interpolation between the k-points): 85 s on 4 vCPUs (AMD EPYC)."]}}